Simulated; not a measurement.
{"series": "Core levels after adsorption of Ti(OEt)4 on the metals, nitrides and oxides that meet in selective deposition", "what_changes": "the surface", "about": "These values are gathered from the members' own records, and the series may have further members that aren't given here. A pair of members is compared in the methods that have both. The methods disagree on it if two put it in opposite orders, each by more than any stated margin, and it's otherwise too close to tell if one is within that margin. Signs are counted likewise. A percentage is null where the mean size is within the margin. Agreement between methods doesn't show that they're right.", "quantities": [{"quantity": "Ti 2p3/2 binding energy from the clean face's vacuum level, in eV", "methods_and_checks": ["Plane-wave PAW DFT in VASP 6.6.1, as the difference of total energies with and without a core hole, corrected on a surface for the hole's periodic images. Each functional takes the same structure, which r²SCAN+rVV10 in our DFT code relaxed, mostly from a learned potential's proposal. Each element's binding energies are tied to one measured line, so the functionals' agreement on their size shows little, and it's their changes between members that test them. The runs have a frozen core, and on our test molecules r²SCAN's 2p shifts of Al, Si, P and S were on average 6 to 7% larger than all-electron PySCF's, by up to 0.6 eV, and some metals' were off by as large a share or more. A small shift whose initial- and final-state parts nearly cancel can be off by a larger one. A member with unlike atoms of an element gives the sort that its note names. Unless the quantity names an element, that atom can be of another element from one member to the next, as the one that binds comes first. Outside metals each face has its own zero, its vacuum level, so a change of binding energy between faces includes that of their potentials, and spectra wouldn't show it as it stands. Members can differ in their site and coverage, and their own records have the known errors."], "members": [{"member": "hydroxylated α-Al₂O₃(0001), with 15.3 bridging OH per nm²", "note": "2p3/2 of Ti in Ti(OEt)4, bonded to 4 O, and to O of the surface; its own record has a doubt; its sort is unchecked against measurements. Its energy was slow to settle, probably as electrons drifted into a level that the hole pulls down, so every functional's value may include some or all of that transfer. Its values, but for PBEsol's, are from a second start, which stops sooner, with less transfer of electrons, and where a transfer is real the first may be the better.", "HSE06": 462.38, "PBEsol": 461.75}, {"member": "α-cristobalite SiO₂(101) with 4.9 single silanols per nm²", "note": "2p3/2 of Ti in Ti(OEt)4, bonded to 4 O, and to O of the surface; its sort is unchecked against measurements", "r²SCAN": 462.6, "HSE06": 462.78, "PBEsol": 462.24}]}, {"quantity": "shift from free Ti(OEt)4's Ti bonded to 4 O, in eV", "methods_and_checks": ["Plane-wave PAW DFT in VASP 6.6.1, as the difference of total energies with and without a core hole, corrected on a surface for the hole's periodic images. Each functional takes the same structure, which r²SCAN+rVV10 in our DFT code relaxed, mostly from a learned potential's proposal. Each element's binding energies are tied to one measured line, so the functionals' agreement on their size shows little, and it's their changes between members that test them. The runs have a frozen core, and on our test molecules r²SCAN's 2p shifts of Al, Si, P and S were on average 6 to 7% larger than all-electron PySCF's, by up to 0.6 eV, and some metals' were off by as large a share or more. A small shift whose initial- and final-state parts nearly cancel can be off by a larger one. A member with unlike atoms of an element gives the sort that its note names. Unless the quantity names an element, that atom can be of another element from one member to the next, as the one that binds comes first. Outside metals each face has its own zero, its vacuum level, so a change of binding energy between faces includes that of their potentials, and spectra wouldn't show it as it stands. Members can differ in their site and coverage, and their own records have the known errors."], "members": [{"member": "hydroxylated α-Al₂O₃(0001), with 15.3 bridging OH per nm²", "note": "2p3/2 of Ti in Ti(OEt)4, bonded to 4 O, and to O of the surface; counted from free Ti(OEt)4's Ti bonded to 4 O; its own record has a doubt; its sort is unchecked against measurements. Its energy was slow to settle, probably as electrons drifted into a level that the hole pulls down, so every functional's value may include some or all of that transfer. Its values, but for PBEsol's, are from a second start, which stops sooner, with less transfer of electrons, and where a transfer is real the first may be the better.", "HSE06": -0.26, "PBEsol": -0.38}, {"member": "α-cristobalite SiO₂(101) with 4.9 single silanols per nm²", "note": "2p3/2 of Ti in Ti(OEt)4, bonded to 4 O, and to O of the surface; counted from free Ti(OEt)4's Ti bonded to 4 O; its sort is unchecked against measurements", "r²SCAN": 0.15, "HSE06": 0.15, "PBEsol": 0.12}]}, {"quantity": "O 1s binding energy from the clean face's vacuum level, in eV", "methods_and_checks": ["Plane-wave PAW DFT in VASP 6.6.1, as the difference of total energies with and without a core hole, corrected on a surface for the hole's periodic images. Each functional takes the same structure, which r²SCAN+rVV10 in our DFT code relaxed, mostly from a learned potential's proposal. Each element's binding energies are tied to one measured line, so the functionals' agreement on their size shows little, and it's their changes between members that test them. The runs have a frozen core, and on our test molecules r²SCAN's 2p shifts of Al, Si, P and S were on average 6 to 7% larger than all-electron PySCF's, by up to 0.6 eV, and some metals' were off by as large a share or more. A small shift whose initial- and final-state parts nearly cancel can be off by a larger one. A member with unlike atoms of an element gives the sort that its note names. Unless the quantity names an element, that atom can be of another element from one member to the next, as the one that binds comes first. Outside metals each face has its own zero, its vacuum level, so a change of binding energy between faces includes that of their potentials, and spectra wouldn't show it as it stands. Members can differ in their site and coverage, and their own records have the known errors."], "members": [{"member": "hydroxylated α-Al₂O₃(0001), with 15.3 bridging OH per nm²", "note": "1s of O in Ti(OEt)4, bonded to C and Ti; its sort is unchecked against measurements", "r²SCAN": 535.87, "HSE06": 535.86, "PBEsol": 535.99}, {"member": "α-cristobalite SiO₂(101) with 4.9 single silanols per nm²", "note": "1s of O in Ti(OEt)4, bonded to C and Ti; its sort is unchecked against measurements", "r²SCAN": 536.62, "HSE06": 536.62, "PBEsol": 536.71}], "agreement": {"margin": 0.1, "all methods": {"on_each_member's_sign": {"agree": 2, "disagree": 0}, "on_each_pair's_order": {"agree": 1, "disagree": 0}}, "HSE06 against r²SCAN": {"on_each_member's_sign": {"agree": 2, "disagree": 0}, "on_each_pair's_order": {"agree": 1, "disagree": 0}, "mean_difference": -0.005, "mean_absolute_difference_as_percent_of_the_mean_size": 0.0, "mean_absolute_difference_in_changes_between_members_as_percent_of_their_mean_size": 1.3}, "PBEsol against r²SCAN": {"on_each_member's_sign": {"agree": 2, "disagree": 0}, "on_each_pair's_order": {"agree": 1, "disagree": 0}, "mean_difference": 0.105, "mean_absolute_difference_as_percent_of_the_mean_size": 0.0, "mean_absolute_difference_in_changes_between_members_as_percent_of_their_mean_size": 4.0}}}, {"quantity": "shift from free Ti(OEt)4's O bonded to C and Ti, in eV", "methods_and_checks": ["Plane-wave PAW DFT in VASP 6.6.1, as the difference of total energies with and without a core hole, corrected on a surface for the hole's periodic images. Each functional takes the same structure, which r²SCAN+rVV10 in our DFT code relaxed, mostly from a learned potential's proposal. Each element's binding energies are tied to one measured line, so the functionals' agreement on their size shows little, and it's their changes between members that test them. The runs have a frozen core, and on our test molecules r²SCAN's 2p shifts of Al, Si, P and S were on average 6 to 7% larger than all-electron PySCF's, by up to 0.6 eV, and some metals' were off by as large a share or more. A small shift whose initial- and final-state parts nearly cancel can be off by a larger one. A member with unlike atoms of an element gives the sort that its note names. Unless the quantity names an element, that atom can be of another element from one member to the next, as the one that binds comes first. Outside metals each face has its own zero, its vacuum level, so a change of binding energy between faces includes that of their potentials, and spectra wouldn't show it as it stands. Members can differ in their site and coverage, and their own records have the known errors."], "members": [{"member": "hydroxylated α-Al₂O₃(0001), with 15.3 bridging OH per nm²", "note": "1s of O in Ti(OEt)4, bonded to C and Ti; counted from free Ti(OEt)4's O bonded to C and Ti; its sort is unchecked against measurements", "r²SCAN": -0.68, "HSE06": -0.7, "PBEsol": -0.68}, {"member": "α-cristobalite SiO₂(101) with 4.9 single silanols per nm²", "note": "1s of O in Ti(OEt)4, bonded to C and Ti; counted from free Ti(OEt)4's O bonded to C and Ti; its sort is unchecked against measurements", "r²SCAN": 0.06, "HSE06": 0.05, "PBEsol": 0.05}], "agreement": {"margin": 0.1, "all methods": {"on_each_member's_sign": {"agree": 1, "disagree": 0, "too_close_to_tell": 1}, "on_each_pair's_order": {"agree": 1, "disagree": 0}}, "HSE06 against r²SCAN": {"on_each_member's_sign": {"agree": 1, "disagree": 0, "too_close_to_tell": 1}, "on_each_pair's_order": {"agree": 1, "disagree": 0}, "mean_difference": -0.015, "mean_absolute_difference_as_percent_of_the_mean_size": 4.1, "mean_absolute_difference_in_changes_between_members_as_percent_of_their_mean_size": 1.4}, "PBEsol against r²SCAN": {"on_each_member's_sign": {"agree": 1, "disagree": 0, "too_close_to_tell": 1}, "on_each_pair's_order": {"agree": 1, "disagree": 0}, "mean_difference": -0.005, "mean_absolute_difference_as_percent_of_the_mean_size": 1.4, "mean_absolute_difference_in_changes_between_members_as_percent_of_their_mean_size": 1.4}}}, {"quantity": "C 1s binding energy from the clean face's vacuum level, in eV", "methods_and_checks": ["Plane-wave PAW DFT in VASP 6.6.1, as the difference of total energies with and without a core hole, corrected on a surface for the hole's periodic images. Each functional takes the same structure, which r²SCAN+rVV10 in our DFT code relaxed, mostly from a learned potential's proposal. Each element's binding energies are tied to one measured line, so the functionals' agreement on their size shows little, and it's their changes between members that test them. The runs have a frozen core, and on our test molecules r²SCAN's 2p shifts of Al, Si, P and S were on average 6 to 7% larger than all-electron PySCF's, by up to 0.6 eV, and some metals' were off by as large a share or more. A small shift whose initial- and final-state parts nearly cancel can be off by a larger one. A member with unlike atoms of an element gives the sort that its note names. Unless the quantity names an element, that atom can be of another element from one member to the next, as the one that binds comes first. Outside metals each face has its own zero, its vacuum level, so a change of binding energy between faces includes that of their potentials, and spectra wouldn't show it as it stands. Members can differ in their site and coverage, and their own records have the known errors."], "members": [{"member": "hydroxylated α-Al₂O₃(0001), with 15.3 bridging OH per nm²", "note": "1s of C in Ti(OEt)4, bonded to 2 H, O and C; the mean of 3 at 291.08 and 1 at 291.61 in r²SCAN; its sort is unchecked against measurements", "r²SCAN": 291.21, "HSE06": 291.25, "PBEsol": 291.18}, {"member": "α-cristobalite SiO₂(101) with 4.9 single silanols per nm²", "note": "1s of C in Ti(OEt)4, bonded to 2 H, O and C; its sort is unchecked against measurements", "r²SCAN": 291.44, "HSE06": 291.49, "PBEsol": 291.39}], "agreement": {"margin": 0.1, "all methods": {"on_each_member's_sign": {"agree": 2, "disagree": 0}, "on_each_pair's_order": {"agree": 1, "disagree": 0}}, "HSE06 against r²SCAN": {"on_each_member's_sign": {"agree": 2, "disagree": 0}, "on_each_pair's_order": {"agree": 1, "disagree": 0}, "mean_difference": 0.045, "mean_absolute_difference_as_percent_of_the_mean_size": 0.0, "mean_absolute_difference_in_changes_between_members_as_percent_of_their_mean_size": 4.3}, "PBEsol against r²SCAN": {"on_each_member's_sign": {"agree": 2, "disagree": 0}, "on_each_pair's_order": {"agree": 1, "disagree": 0}, "mean_difference": -0.04, "mean_absolute_difference_as_percent_of_the_mean_size": 0.0, "mean_absolute_difference_in_changes_between_members_as_percent_of_their_mean_size": 8.7}}}, {"quantity": "shift from free Ti(OEt)4's C bonded to 2 H, O and C, in eV", "methods_and_checks": ["Plane-wave PAW DFT in VASP 6.6.1, as the difference of total energies with and without a core hole, corrected on a surface for the hole's periodic images. Each functional takes the same structure, which r²SCAN+rVV10 in our DFT code relaxed, mostly from a learned potential's proposal. Each element's binding energies are tied to one measured line, so the functionals' agreement on their size shows little, and it's their changes between members that test them. The runs have a frozen core, and on our test molecules r²SCAN's 2p shifts of Al, Si, P and S were on average 6 to 7% larger than all-electron PySCF's, by up to 0.6 eV, and some metals' were off by as large a share or more. A small shift whose initial- and final-state parts nearly cancel can be off by a larger one. A member with unlike atoms of an element gives the sort that its note names. Unless the quantity names an element, that atom can be of another element from one member to the next, as the one that binds comes first. Outside metals each face has its own zero, its vacuum level, so a change of binding energy between faces includes that of their potentials, and spectra wouldn't show it as it stands. Members can differ in their site and coverage, and their own records have the known errors."], "members": [{"member": "hydroxylated α-Al₂O₃(0001), with 15.3 bridging OH per nm²", "note": "1s of C in Ti(OEt)4, bonded to 2 H, O and C; the mean of 3 at -0.74 and 1 at -0.21 in r²SCAN; counted from free Ti(OEt)4's C bonded to 2 H, O and C; its sort is unchecked against measurements", "r²SCAN": -0.61, "HSE06": -0.63, "PBEsol": -0.63}, {"member": "α-cristobalite SiO₂(101) with 4.9 single silanols per nm²", "note": "1s of C in Ti(OEt)4, bonded to 2 H, O and C; counted from free Ti(OEt)4's C bonded to 2 H, O and C; its sort is unchecked against measurements", "r²SCAN": -0.38, "HSE06": -0.39, "PBEsol": -0.42}], "agreement": {"margin": 0.1, "all methods": {"on_each_member's_sign": {"agree": 2, "disagree": 0}, "on_each_pair's_order": {"agree": 1, "disagree": 0}}, "HSE06 against r²SCAN": {"on_each_member's_sign": {"agree": 2, "disagree": 0}, "on_each_pair's_order": {"agree": 1, "disagree": 0}, "mean_difference": -0.015, "mean_absolute_difference_as_percent_of_the_mean_size": 3.0, "mean_absolute_difference_in_changes_between_members_as_percent_of_their_mean_size": 4.3}, "PBEsol against r²SCAN": {"on_each_member's_sign": {"agree": 2, "disagree": 0}, "on_each_pair's_order": {"agree": 1, "disagree": 0}, "mean_difference": -0.03, "mean_absolute_difference_as_percent_of_the_mean_size": 6.1, "mean_absolute_difference_in_changes_between_members_as_percent_of_their_mean_size": 8.7}}}, {"quantity": "shift from free Ti(OEt)4's C bonded to 3 H and C, in eV", "methods_and_checks": ["Plane-wave PAW DFT in VASP 6.6.1, as the difference of total energies with and without a core hole, corrected on a surface for the hole's periodic images. Each functional takes the same structure, which r²SCAN+rVV10 in our DFT code relaxed, mostly from a learned potential's proposal. Each element's binding energies are tied to one measured line, so the functionals' agreement on their size shows little, and it's their changes between members that test them. The runs have a frozen core, and on our test molecules r²SCAN's 2p shifts of Al, Si, P and S were on average 6 to 7% larger than all-electron PySCF's, by up to 0.6 eV, and some metals' were off by as large a share or more. A small shift whose initial- and final-state parts nearly cancel can be off by a larger one. A member with unlike atoms of an element gives the sort that its note names. Unless the quantity names an element, that atom can be of another element from one member to the next, as the one that binds comes first. Outside metals each face has its own zero, its vacuum level, so a change of binding energy between faces includes that of their potentials, and spectra wouldn't show it as it stands. Members can differ in their site and coverage, and their own records have the known errors."], "members": [{"member": "hydroxylated α-Al₂O₃(0001), with 15.3 bridging OH per nm²", "note": "1s of C in Ti(OEt)4, bonded to 3 H and C; counted from free Ti(OEt)4's C bonded to 3 H and C; its sort is unchecked against measurements", "r²SCAN": -0.76, "HSE06": -0.78, "PBEsol": -0.79}, {"member": "α-cristobalite SiO₂(101) with 4.9 single silanols per nm²", "note": "1s of C in Ti(OEt)4, bonded to 3 H and C; counted from free Ti(OEt)4's C bonded to 3 H and C; its sort is unchecked against measurements", "r²SCAN": -0.36, "HSE06": -0.37, "PBEsol": -0.4}], "agreement": {"margin": 0.1, "all methods": {"on_each_member's_sign": {"agree": 2, "disagree": 0}, "on_each_pair's_order": {"agree": 1, "disagree": 0}}, "HSE06 against r²SCAN": {"on_each_member's_sign": {"agree": 2, "disagree": 0}, "on_each_pair's_order": {"agree": 1, "disagree": 0}, "mean_difference": -0.015, "mean_absolute_difference_as_percent_of_the_mean_size": 2.7, "mean_absolute_difference_in_changes_between_members_as_percent_of_their_mean_size": 2.5}, "PBEsol against r²SCAN": {"on_each_member's_sign": {"agree": 2, "disagree": 0}, "on_each_pair's_order": {"agree": 1, "disagree": 0}, "mean_difference": -0.035, "mean_absolute_difference_as_percent_of_the_mean_size": 6.3, "mean_absolute_difference_in_changes_between_members_as_percent_of_their_mean_size": 2.5}}}, {"quantity": "shift from the substrate's own line, of a surface atom that the species has changed, in eV", "methods_and_checks": ["Plane-wave PAW DFT in VASP 6.6.1, as the difference of total energies with and without a core hole, corrected on a surface for the hole's periodic images. Each functional takes the same structure, which r²SCAN+rVV10 in our DFT code relaxed, mostly from a learned potential's proposal. Each element's binding energies are tied to one measured line, so the functionals' agreement on their size shows little, and it's their changes between members that test them. The runs have a frozen core, and on our test molecules r²SCAN's 2p shifts of Al, Si, P and S were on average 6 to 7% larger than all-electron PySCF's, by up to 0.6 eV, and some metals' were off by as large a share or more. A small shift whose initial- and final-state parts nearly cancel can be off by a larger one. A member with unlike atoms of an element gives the sort that its note names. Unless the quantity names an element, that atom can be of another element from one member to the next, as the one that binds comes first. Outside metals each face has its own zero, its vacuum level, so a change of binding energy between faces includes that of their potentials, and spectra wouldn't show it as it stands. Members can differ in their site and coverage, and their own records have the known errors."], "members": [{"member": "hydroxylated α-Al₂O₃(0001), with 15.3 bridging OH per nm²", "note": "1s of surface O bonded to H and 2 Al, and to Ti of the species; its sort is unchecked against measurements", "r²SCAN": 1.63, "HSE06": 1.69, "PBEsol": 1.48}, {"member": "α-cristobalite SiO₂(101) with 4.9 single silanols per nm²", "note": "1s of surface O bonded to H and Si, and to Ti of the species; its sort is unchecked against measurements", "r²SCAN": 0.57, "HSE06": 0.61, "PBEsol": 0.51}], "agreement": {"margin": 0.1, "all methods": {"on_each_member's_sign": {"agree": 2, "disagree": 0}, "on_each_pair's_order": {"agree": 1, "disagree": 0}}, "HSE06 against r²SCAN": {"on_each_member's_sign": {"agree": 2, "disagree": 0}, "on_each_pair's_order": {"agree": 1, "disagree": 0}, "mean_difference": 0.05, "mean_absolute_difference_as_percent_of_the_mean_size": 4.5, "mean_absolute_difference_in_changes_between_members_as_percent_of_their_mean_size": 1.9}, "PBEsol against r²SCAN": {"on_each_member's_sign": {"agree": 2, "disagree": 0}, "on_each_pair's_order": {"agree": 1, "disagree": 0}, "mean_difference": -0.105, "mean_absolute_difference_as_percent_of_the_mean_size": 9.5, "mean_absolute_difference_in_changes_between_members_as_percent_of_their_mean_size": 8.5}}}]}